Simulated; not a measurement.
{"formula": "SrZrO3", "space_group": "Pnma", "property": "point defect", "of": {"defect": "Sr vacancy"}, "method": {"name": "HSE06 supercell at one k-point, with the atoms relaxed from where r²SCAN left them after a search in PBEsol, and corrected for its size, with r²SCAN's changes of energy in a larger supercell of 200 atoms", "program": "VASP 6.6.1, with our DFT code for the band gap and the permittivities, and pydefect 0.10.1 for the correction", "known_error": "This sort of defect wasn't checked systematically, but donors' levels deeper than 0.1 eV were 0.3 eV from measured ones on average, and anion vacancies' 0.5 eV; it binds localised holes less deeply than our study in r²SCAN, by up to 2 eV in the widest gaps; those tests had no larger supercell and no relaxation in the hybrid."}, "notes": ["Charges from +2 to −2 were calculated, in a supercell of 80 atoms whose images lie 11.6 Å apart. There, at one mean-value k-point, away from Γ, VASP relaxed 43 defect structures with PBEsol, and then, with r²SCAN, the best at each charge that the defect held. A relaxation stops, often at its first step in the second functional, once it is predicted to gain under 4 meV more in the first or 8 meV in the second, and that gain is counted. One that runs out of steps may have up to 50 meV left. The size correction (after Kumagai and Oba) uses a static permittivity of 33 to 38 by axis.", "At a charge of 0 or above, the vacancy's holes can bond the anions around it in many ways. So further starting structures brought those anions together, or moved one towards the empty site. The most promising new structures, if any, were also relaxed in r²SCAN, and count where it finds them clearly lower. A still lower one isn't ruled out.", "Only the nearest neighbours are listed, so longer bonds may be left out.", "The remaining notes are on the crystal's structure and ground state.", "The gap in r²SCAN is typically 20 to 30% too narrow, by our tests."], "caution": "Some of these results are doubtful; see the notes after them.", "structure": {"cell": {"a": 5.839, "b": 8.209, "c": 5.794}, "sites": [["Sr", "4c", 0.0303, 0.25, 0.4933], ["Zr", "4a", 0, 0, 0], ["O", "4c", 0.4814, 0.25, 0.5744], ["O", "8d", 0.2147, 0.5393, 0.7145]], "relaxed_in": "r²SCAN", "starting_structure": "a measured one from the Crystallography Open Database"}, "values": {"host_band_gap_eV": 5.31, "stable_charges": [2, -2], "further_charges_may_be_stable": true, "transition_levels": [{"charges": "+2/-2", "above_valence_band_eV": 0.87, "below_conduction_band_eV": 4.44}]}, "ground_state": {"method": "r²SCAN", "program": "our DFT code", "energy_above_hull_meV_per_atom": 0, "magnetic_order": "none"}, "notes_on_the_results": {"notes": ["VASP then relaxed the perfect cell and five of the defect's structures in HSE06, on the same lattice. The perfect cell's atoms moved by up to 0.01 Å, which gained 0.02 eV, and the defect's structures were given the same moves beforehand. The valence-band top is the perfect cell's highest level, moved by r²SCAN's step from its k-point to the true top, and the gap of 5.3 eV is HSE06's by our DFT code.", "With r²SCAN, VASP also relaxed the states that are stable or nearly so in a larger supercell, of 200 atoms whose images lie 15.4 Å apart, and corrected them likewise. That changed their energies by +0.16 eV at +2, −0.02 eV at +1, +0.07 eV at 0, +0.01 eV at −1 and −0.04 eV at −2. HSE06 wasn't run in that cell, and its energies at those charges are given the same changes.", "As the Fermi level rises through the gap, the defect's charge goes from +2 to −2. (+2/−2) lies 0.87 eV above the valence-band top and 4.44 eV below the conduction-band bottom. It takes more than one electron at once (negative U), and there the charge +1 lies 0.31 eV higher, 0 lies 0.07 eV higher and −1 lies 0.12 eV higher.", "Counting from the valence-band top, the study from r²SCAN's energies, in the same gap, has (+2/−1) at 0.73 eV; (−1/−2) at 1.02 eV. That study's energy at a charge of −1 isn't plain r²SCAN's, whose self-interaction tends to spread a carrier. The trapped hole's energy is taken from its orbital, as calculated in the same structure without that carrier.", "At a charge of −2, its 8 nearest O (at first 2.53 to 2.91 Å away) move about 0.15 Å outwards. At a charge of +2, one O atom nearby moves 2.0 Å, and then has 2 O at 1.45 Å.", "At a charge of 0 it can rearrange, but the best such structure that was found misses being stable by 0.07 eV where it comes nearest: one O atom nearby moves 2.2 Å, and then has 1 O at 1.48 Å.", "The defect's own relaxation in HSE06 gained 0.04 eV at +2, 0.06 eV at +1, 0.02 eV at 0, 0.01 eV at −1 and 0.01 eV at −2. With self-interaction taken out, the study in r²SCAN traps a hole 1.02 eV from the valence-band top, at a charge of −1. Methods can differ by half an eV or more on such a carrier, even on one structure.", "The following capture's numbers are only for information, and aren't settled, since one of its two states isn't counted as stable. At a charge of +2 the defect can capture an electron from the conduction-band bottom, which frees 4.13 eV. The atoms then rearrange, by 14.2 amu^½ Å in mass-weighted distance, and give 3.55 eV to phonons, so the emission peaks at 0.58 eV. Of that relaxation, 0.37 eV is the correction for the cell's size, mostly for the ions' polarisation beyond it. The motion and its forces are only those within the cell. An atom moves by 1.5 Å or more, so that distance is too long if a like site lies nearer. By the forces that set off that motion, the phonons' mean energy is 40 meV, and so the Huang–Rhys factor is 90. That makes the band 0.88 eV wide at half its height in the cold, and 1.10 eV at 300 K. The two states' parabolas cross 0.02 eV up, which is the classical barrier to capture without light. Any error in HSE06's gap passes into these energies. This capture is at the level (+2/+1), 1.18 eV above the valence-band top and 4.13 eV below the conduction-band bottom. That isn't among the levels above, since the state at a charge of +1 misses being stable by 0.31 eV where it comes nearest. In that state, with one unpaired electron and 93% of the atoms' spin on two O, one O atom nearby moves 1.5 Å towards the site, and then has 1 O at 1.33 Å.", "The study in r²SCAN has these doubts, which the hybrid hasn't tested. With the Fermi level at the valence-band top, Zr on Sr's site and a distant vacancy of Zr together cost 3.9 eV less, so there this vacancy may turn into such a pair.", "HSE06 often makes so wide a gap too narrow, by a few tenths of an eV or, in the widest, by over 2 eV, so levels may lie further from one edge or both than is given, and one just inside the true gap may be missed."]}, "run_times": {"this_property": ["Our DFT code, r²SCAN single point (20 atoms, 36 k-points): 6 s on 4 vCPUs (Intel Xeon 6975P-C).", "Our DFT code, HSE06 single point with band energies (20 atoms, 24 k-points, bands at 7 k-points): 3.4 min on 16 vCPUs (Intel Xeon).", "Our DFT code, r²SCAN single point with band energies (20 atoms, 64 k-points, bands at 4 k-points): 8 s on 4 vCPUs (AMD EPYC 9R45).", "Our DFT code, r²SCAN DFPT Γ-point phonons, permittivity and Born charges with their ground state (20 atoms, 36 k-points, further k-points of its own for the field's response): 36 s on 16 vCPUs (Intel Xeon).", "pydefect, finite-size charge corrections, 52 runs: 2 to 5 s each on 4 vCPUs, summing to 1.9 min.", "Its runs, timed or not, include those on the perfect crystal, and the semilocal search for the defect's structures."]}}